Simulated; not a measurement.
{"formula": "SrAg2F6", "space_group": "Cmcm", "property": "effective masses", "method": {"name": "r²SCAN without spin–orbit coupling or phonons, as the bare bands' conductivity masses, averaged over each edge's carriers at 300 K", "program": "The DFT code and BoltzTraP2 26.3.1"}, "notes": ["A carrier's mass is the harmonic mean over directions.", "The distance to the next band is the least at one k-point, among the states within 0.1 eV of the edge.", "The masses are averaged over magnetic domains.", "The moments are held in their order, which a real crystal may have lost at 300 K. Another order, even of nearly the same energy, can halve or double a heavy mass.", "Values are capped at 50 mₑ. A heavier mass is only rough, and the interpolation's noise can make it far too light.", "The remaining notes are on the crystal's structure and ground state.", "r²SCAN can choose the wrong magnetic order, or give one to a crystal that really has none."], "caution": "Some of these results are doubtful; see the notes after them.", "values": {"electron_mass_mₑ": "over 50", "electron_masses_by_direction_mₑ": {"along c": "over 50", "along b": "over 50", "along a": "over 50"}, "electron_density_of_states_mass_mₑ": 24, "effective_density_of_conduction_states_at_300_K_per_cm3": 3e+21, "distance_to_the_next_conduction_band_of_its_spin_eV": 0.0, "hole_mass_mₑ": 15, "hole_masses_by_direction_mₑ": {"along c": 8.0, "along b": 23, "along a": 27}, "hole_density_of_states_mass_mₑ": 9.9, "effective_density_of_valence_states_at_300_K_per_cm3": 7.9e+20, "distance_to_the_next_valence_band_of_its_spin_eV": 0.0}, "structure": {"cell": {"a": 11.743, "b": 8.568, "c": 5.717}, "sites": [["Ag", "8g", 0.2359, 0.1071, 0.25], ["Sr", "4c", 0, 0.7993, 0.25], ["F", "8e", 0.1191, 0, 0], ["F", "16h", 0.1447, 0.3242, 0.5057]], "relaxed_in": "r²SCAN", "starting_structure": "a calculated one from the Alexandria database"}, "ground_state": {"method": "r²SCAN", "program": "dft", "energy_above_hull_meV_per_atom": 102, "magnetic_order": "antiferromagnetic"}, "notes_on_the_results": {"notes": ["Electrons: 52 mₑ along c, 63 along b and 230 along a, with a harmonic mean of 76. Their density-of-states mass, with all bands and valleys, is 24.3 mₑ. At the edge's own wavevector, the next band of its spin lies 0.06 eV higher. Among the states within 0.1 eV of the edge, that vertical distance falls to zero.", "The gap of these bands, 1.21 eV, is well under HSE06's, 2.95, so their edges may be other states than the real ones, or have other shapes.", "The magnetic cell is twice as large as the crystal's primitive cell. That folds the bands, so the next band can be the same one, brought from another wavevector.", "The remaining notes are on the crystal's structure and ground state.", "The crystal's relaxation began in space group C2/c with 18 atoms in the primitive cell, and ended within 0.03 Å of the higher symmetry of space group Cmcm.", "Without a U, the gap in r²SCAN of a compound with moments on an open d shell can be several times too narrow."], "on_the_method": {"known_error": "We have no test on magnets or on bands as narrow as its electrons' and holes', whose masses depend strongly on the functional, and whose real carriers often hop as small polarons."}}, "run_times": {"this_property": ["r²SCAN single point with band energies, 8 runs (36 atoms, 96 k-points, spin-polarised): from 73 s (bands at 51 k-points) to 3.9 min (bands at 112 k-points) on 16 vCPUs, summing to 20 min.", "BoltzTraP2, band interpolation and Boltzmann transport (36 atoms, 20 bands, 419 irreducible k-points): 11 s on 4 vCPUs (Intel Xeon).", "Together these used 5.2 vCPU-hours."]}}